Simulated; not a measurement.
{"formula": "La2YScSb4", "space_group": "P2/m", "property": "optical response and colour of a metal", "method": {"name": "r²SCAN+rVV10", "program": "dft", "known_error": "In our tests on 21 metals, its reflectance near 633 nm missed the measured one by 4 percentage points in the median, but by 19 to 28 in copper, TiN and AuAl₂, and in an earlier test by 38 in VN."}, "notes": ["The spectrum is that of independent particles, without local fields or spin–orbit coupling. The free electrons' damping isn't calculated, but taken as 0.1 eV. The transitions between bands are smeared by 0.1 eV, and their lifetimes, which would smooth peaks and dips, are left out.", "A reflectance is a flat surface's at normal incidence, and the colour is that of its mirror reflection in daylight. They and ε are means over polarisations. The film is free-standing and has that mean ε, and the sunlight is AM1.5G. The sphere is far smaller than the wavelength, and a value for a range is a mean over photon energy.", "r²SCAN+rVV10 misplaces the f levels of La, so the transitions from or to them are unreliable.", "The lowest plasmon is taken as the first energy at which ε₁ rises through zero with an ε₂ under 2, or under 5 if that zero is sharp. The strongest peak of energy loss can lie far higher. Over 8 eV ε₁ often grazes zero, so the plasmon can be many eV wide, and another zero could have counted. Its energy hasn't been tested against measurement."], "values": {"unscreened_plasma_energy_of_free_electrons_eV": 1.73, "least_unscreened_plasma_energy_over_polarisations_eV": 1.67, "polarisation_of_plasmon_and_onset": "none, as they are those of the mean ε", "lowest_plasmon_eV": 14.21, "interband_onset_eV": null, "reflectance_percent": {"450 nm": 41, "550 nm": 39, "633 nm": 40, "650 nm": 40}, "permittivity_at_633_nm": {"ε1": 8.7, "ε2": 12}, "interband_ε2": {"0.5 eV": 1.3, "0.75 eV": 6.1, "1 eV": 15, "1.25 eV": 15, "1.5 eV": 13, "2 eV": 12, "3 eV": 12, "5 eV": 9.2}, "colour_CIELAB": {"L*": 69, "a*": 1, "b*": -1, "C*": 2}, "sunlight_absorbed_by_an_opaque_piece_percent": 59, "daylight_through_a_10_nm_film_percent": 35, "width_of_hyperbolic_range_eV": 0.0, "absorption_of_a_small_sphere_in_water_um2_per_um3": {"400 to 700 nm": 12, "700 to 1350 nm": 4.8}, "mean_interband_ε2_from_800_to_2500_nm": 11}, "structure": {"cell": {"a": 7.671, "b": 4.45, "c": 7.705, "beta": 109.59}, "sites": [["La", "1a", 0, 0, 0], ["La", "1f", 0, 0.5, 0.5], ["Y", "1e", 0.5, 0.5, 0], ["Sc", "1g", 0.5, 0, 0.5], ["Sb", "2m", 0.2684, 0, 0.7497], ["Sb", "2n", 0.2731, 0.5, 0.2641]], "relaxed_in": "r²SCAN+rVV10", "starting_structure": "a calculated one from the Alexandria database"}, "ground_state": {"method": "r²SCAN+rVV10", "program": "dft", "energy_above_hull_meV_per_atom": 27, "magnetic_order": "none"}, "notes_on_the_results": {"notes": ["The free electrons' plasma energy is 1.73 eV (1.8 at 27° from a, 1.7 at 46° from c and 1.7 along b). The mean ε₁ first rises through zero at 0.42 eV, but with an ε₂ of 5.7 that is too damped to count as a plasmon. The lowest zero that is sharp, or has little loss, is the plasmon at 14.21 eV.", "Up to 8 eV, the mean ε₂ of the transitions between bands has a local peak of 16 at 1.2 eV. It is already over 1 at 0.3 eV, the lowest energy that is looked at, so no onset is given. A clear window, in which it stays under 1 just above the plasmon, is looked for only where the plasmon lies under 5 eV.", "The absorption of a small sphere of it in water has no strong, clear peak between 0.5 and 5 eV, but rises to 50 μm² per μm³ by 5 eV. The sphere's plasmon needs ε₁ near −3.5 and a small ε₂.", "From 4.67 eV to 4.88 eV, ε₁ is negative for one polarisation and positive for another, and that is the widest of several such stretches. But to count as hyperbolic it has to be larger in size than ε₂ in both, and no such range is 0.05 eV wide. Within that stretch it comes nearest at 4.80 eV, where ε is −0.08 + 8.3i along b and 1.5 + 9.6i at 3° from a."]}, "run_times": {"this_property": ["r²SCAN+rVV10 single point with independent-particle optics (8 atoms, 250 k-points, 155 bands, k·p interpolation between the k-points): 50 s on 16 vCPUs (AMD EPYC)."]}}